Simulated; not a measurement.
{"formula": "Ta3FeAl2C", "space_group": "Fd-3m", "property": "altermagnetism and spin splitting", "method": {"name": "r²SCAN", "program": "The DFT code and BoltzTraP2 26.3.1", "known_error": "Its classing of a given order agreed with a second analysis for all 137 antiferromagnets in our tests, and r²SCAN overstated the largest splitting by 40% in the one metal that we set against photoemission (Yang et al., arXiv:2405.12575)."}, "notes": ["The remaining notes are on the crystal's structure and ground state.", "r²SCAN can give a metal moments that are too large, or that the real one lacks, and can choose the wrong order."], "structure": {"origin_choice": 2, "cell": {"a": 11.573}, "sites": [["Ta", "48f", 0.433, 0.125, 0.125], ["Fe", "16c", 0, 0, 0], ["Al", "32e", 0.2073, 0.2073, 0.2073], ["C", "16d", 0.5, 0.5, 0.5]], "relaxed_in": "r²SCAN", "starting_structure": "a guess, made by putting other elements into another crystal's structure, and relaxing or resizing it with learned potentials"}, "values": {"is_altermagnet": true, "largest_spin_moment_within_a_sphere_μB": 1.84, "wave_type": "d", "mean_splitting_in_the_top_1_eV_of_filled_states_eV": 0.082, "mean_splitting_in_the_bottom_1_eV_of_empty_states_eV": 0.073, "largest_splitting_in_those_filled_states_eV": 0.533, "largest_spin_polarisation_of_a_current_percent": 15, "is_clearly_below_other_sorts_of_order": null, "best_other_order_less_best_altermagnet_meV_per_magnetic_atom": 43}, "ground_state": {"method": "r²SCAN", "program": "dft", "energy_above_hull_meV_per_atom": 0, "magnetic_order": "antiferromagnetic"}, "notes_on_the_results": {"notes": ["In the calculated order, spins are opposed in 2/3 of the Fe–Fe pairs at 4.09 Å. The real crystal's pattern can be another.", "It is an altermagnet, of d-wave type. No translation or inversion takes one spin's atoms to the other's, but a fourfold screw rotation does. So the two spins' bands are split, with a sign that changes across two surfaces through Γ. Of the orders that were searched, the best that isn't an altermagnet lies 105 meV per Fe higher. An order that alternates from cell to cell is no altermagnet. For each of the 3 distinct ways to double the cell, the one that is most like this order was also run, with no atom moved from this order's own relaxed structure. The lowest of those, which alternates across the (111) planes, lies 43 meV per Fe higher. The energy that is given for the best other order counts the lowest of the doubled cells too.", "The splittings leave out spin–orbit coupling, and are between each band and the same band of the other spin at its k-point. A mean splitting is over a mesh of 251 k-points that is skewed to keep off the planes where symmetry allows no splitting. The largest splitting found in the top 1 eV of the filled states is 0.53 eV, between −0.44 and +0.10 eV from the Fermi level, at a point near k = (0.38, 0.38, 0.38). Bands are paired in order of energy, which understates a splitting where they cross. By BoltzTraP2, at 300 K and with one relaxation time for both spins, a current is polarised by up to 15%, one way along [0 1 1] and the other way along [0 1 −1]. Here k is in the reciprocal axes of the conventional cell."]}, "run_times": {"this_property": ["r²SCAN single point with band energies (28 atoms, 6×6×6 k-mesh, bands at 125 k-points, spin-polarised): 72 s on 16 vCPUs (Intel Xeon).", "BoltzTraP2, band interpolation and Boltzmann transport for one spin (28 atoms, 13 bands, 95 irreducible k-points): 3 s on 16 vCPUs (Intel Xeon).", "r²SCAN single point, 4 runs (spin-polarised): from 16 s (28 atoms, 128 k-points) to 4.0 min (56 atoms, 64 k-points) on 16 vCPUs, summing to 7.6 min.", "Together these used 2.4 vCPU-hours."]}}